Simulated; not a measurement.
{"formula": "In2Al4O9", "space_group": "P-3c1", "property": "orbital make-up of the electronic states", "method": {"name": "r²SCAN, with Löwdin's projections of the states", "program": "our DFT code", "known_error": "In our tests on 61 crystals, our DFT code and VASP agreed within 0.05 eV on a centre and 1 point on a share nine times in ten, but another choice of orbitals often changes a share by 10 to 60% of itself, and typically moves a centre by 0.1 eV, or by 0.3 for an early metal's d and 0.7 for a metal's p."}, "notes": ["Our DFT code projects the states on free atoms' orbitals, made orthogonal by Löwdin's method, and our own script averages over energy, so counts and shares are approximate.", "A shell's centre is the mean energy of the middle 80% of its filled states, over all its element's atoms, and its marks are the means around their 10% and 90% points. Its count includes its share of the bonds, so a formally empty shell has one too.", "What a shell has below the lowest energy that is counted, as in the 2s bands of N, O and F, is left out, so its count can be short.", "Energies are from the valence-band top, and states are counted down to −12 eV, or −17 for In 5s. A shell may have gaps between its marks, so its centre is a mean and needn't be a level. Weight in a distant band can pull a mark far out, and the centre too.", "The shares of the highest filled and the lowest empty state are means over any states that are degenerate with them. Those within 0.3 eV can differ, since a flatter band nearby can outweigh that state.", "These states are calculated without spin–orbit coupling, which would split In 5p.", "The remaining notes are on the crystal's structure and ground state.", "The gap in r²SCAN is typically 20 to 30% too narrow, by our tests."], "caution": "Some of these results are doubtful; see the notes after them.", "structure": {"cell": {"a": 5.012, "c": 13.557}, "sites": [["In", "4c", 0, 0, 0.1399], ["Al", "4d", "1/3", "2/3", 0.0159], ["Al", "4d", "1/3", "2/3", 0.3132], ["O", "6f", 0.3343, 0, 0.25], ["O", "12g", 0.0273, 0.3951, 0.9201]], "relaxed_in": "r²SCAN", "starting_structure": "a calculated one from the Alexandria database"}, "values": {"filled_shells": {"In 5s": {"electrons_per_atom": 0.5, "centre_eV": -4.92, "lower_mark_eV": -6.1, "upper_mark_eV": -2.1}, "In 5p": {"electrons_per_atom": 0.7, "centre_eV": -3.31, "lower_mark_eV": -5.4, "upper_mark_eV": -1.2}, "Al 3p": {"electrons_per_atom": 0.7, "centre_eV": -3.59, "lower_mark_eV": -5.5, "upper_mark_eV": -1.5}, "O 2p": {"electrons_per_atom": 5.1, "centre_eV": -2.38, "lower_mark_eV": -5.3, "upper_mark_eV": -0.5}}, "shares_within_0.3_eV_of_the_valence_band_top_percent": {"O 2p": 96, "the rest": 3}, "shares_within_0.3_eV_of_the_conduction_band_bottom_percent": {"In 5s": 35, "O 2p": 13, "In 5p": 3, "Al 3p": 2, "the rest": 47}, "shares_of_the_highest_filled_state_percent": {"O 2p": 96, "the rest": 3}, "shares_of_the_lowest_empty_state_percent": {"In 5s": 37, "O 2p": 9, "In 5p": 1, "the rest": 52}}, "ground_state": {"method": "r²SCAN", "program": "our DFT code", "energy_above_hull_meV_per_atom": 79, "magnetic_order": "none"}, "notes_on_the_results": {"notes": ["The rest of the states lies in shells that aren't named, such as most elements' outer s, or in no orbital, as between the atoms. At the conduction-band bottom it is so large that the named shells are a poor description."]}, "run_times": {"this_property": ["Our DFT code, r²SCAN single point with density of states (30 atoms, 108 k-points, 676-point k-mesh for the density of states): 18 s on 16 vCPUs (AMD EPYC)."]}}